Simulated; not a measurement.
{"what": "The passage of one Ca atom through monolayer 1H-MoSe₂ with a vacancy of one Mo and all its six Se neighbours.", "series": ["Metals through monolayer 1H-MoSe₂ with a vacancy of one Mo and all its six Se neighbours (the metal changes)", "Ca through openings in monolayer 1H-MoSe₂ (the opening changes)"], "method": "Plane-wave PAW DFT in our DFT code, with a smooth cutoff about 450 eV, Gaussian smearing of 0.01 eV, a dipole correction and a search for lower electronic states at each minimum and top. Structures, and every value that names no other method, are from r²SCAN+rVV10 on Γ alone, at its own lattice constant. The values of HSE06+rVV10, rev-vdW-DF2, RPBE are single points at those structures, and not their own minima or saddles. HSE06's rVV10 has our DFT code's own fitted damping. RPBE has no dispersion. Each value under energies includes the change that r²SCAN+rVV10 gave on a Γ-centred 3×3 k-mesh. The periodic cell is neutral, with one guest, and the sheet free-standing, with no substrate, metal film or field. Energies are static, with no zero-point or thermal terms, and with collinear spin and no spin–orbit coupling.", "search": "The learned potential PET-MAD-S 1.6 proposed the structures: it dropped the atom on up to ten spots of each face (or of one, where they're alike) and put it at 16 random places in the sheet, all within 3.9 Å of the defect's middle, and relaxed 9 ways through, of which 3 had their minima relaxed in DFT. The minima and tops given here were then relaxed in r²SCAN+rVV10, with every atom free and the cell fixed, the tops by a climbing elastic band. The atom was also dropped into the widest channel in r²SCAN+rVV10 itself. The path is the lowest over all those hops, which may be joined through copies by symmetry. Hops that looked far lower than the highest weren't climbed. No path was tried on which the atom stays behind in place of one of the sheet's, so a lower route may exist.", "lab_check": "The barriers are unchecked, as we found no measured one for a metal's passage through a known opening. Against related measurements, mostly on supported sheets or bulk crystals, r²SCAN+rVV10 missed two of our marks. Taking a top under the free atom's energy plus 0.3 eV as passable, it gave 4 of 5 reported outcomes (3 of them inferred with DFT's help), but not the only one that was blocked, Au at bilayer silica. For K on graphene it gave a binding 46% (0.46 eV) stronger, and a height just over 7% lower, than those on graphite, against marks of 25% and 7%. It met our marks on 6 bond lengths in graphene's holes (1.2% off on average; 4 are EXAFS fits of N-doped carbon powders) and on adatoms' sites and magnetism (5 of 6 right, but not Co's site).", "known_errors": "The search can miss a lower path or minimum. A second one, with other random starts and twice the effort, moved 5 of 58 random cases' barriers by over 0.1 eV: one down by 0.4 eV (53%), and four up by 8 to 14%. Another learned potential led DFT to a barrier over 0.1 eV lower in 2 of 27 (by 4 to 5%), and to such a deeper minimum in 1 of 28 (by 7% of its binding). Cells about twice as large moved 10 barriers by 0.05 eV on average (1.5% of their mean, but 45% of the smallest), and their binding energies by up to 7%, though the cases that depend most on the k-mesh weren't among them. In 4 cases VASP, on the same structures, differed by up to 0.02 eV in the barrier (at most 8%) and up to 0.13 eV in the binding energy (29% of that one).", "definitions": "A minimum counts if the guest has pulled none of the sheet's atoms from its place and lies within 4.7 Å of the defect's axis, or else only where no other was found. A landing is the lowest such one that an atom dropped from that side relaxed into, which can lie within the sheet, or at which the proposed paths stopped at over 2.2 Å from the middle on that side, if the way from there has the same top. A barrier is the path's top over that landing, so it leaves out the energy to get away again afterwards. The binding energy is the free atom's and the empty sheet's, less that of the deepest minimum that counts, which needn't lie on the path. A height is over the sheet's middle plane, as that lies about the atom. The solid metal is fcc Ca.", "empty_sheet": {"cell": "Mo26Se48", "unstrained_lattice_constant_A": 3.304, "faces_are_alike": true, "widest_straight_channel_radius_to_the_nuclei_A": 3.23, "cell_moment_muB": {"r²SCAN+rVV10": 4.0, "HSE06+rVV10": 4.0, "rev-vdW-DF2": 0.01, "RPBE": 4.0}, "highest_filled_and_lowest_empty_level_from_the_upper_vacuum_eV": {"r²SCAN+rVV10": [-5.34, -5.01], "HSE06+rVV10": [-5.64, -4.82]}, "about": "This is the lowest form that was found from starts near the plain cut. One whose atoms have hopped to other sites could be lower.", "largest_move_as_the_opening_relaxed_A": 0.41}, "free_atom_moment_muB": {"r²SCAN+rVV10": 0.0, "HSE06+rVV10": 0.0, "rev-vdW-DF2": 0.0, "RPBE": 0.0}, "outcome": "In r²SCAN+rVV10 the cell's moment is 2 μB at the upper landing and 4 at the top, so the barrier assumes that the spin changes freely on the way. In r²SCAN+rVV10 the opening holds the atom 4.1 eV more tightly than the perfect sheet does, so getting away costs more than passing.", "energies": {"barrier_from_above_eV": {"r²SCAN+rVV10": 0.31, "HSE06+rVV10": 0.2, "rev-vdW-DF2": 0.21, "RPBE": 0.25}, "binding_energy_eV": {"r²SCAN+rVV10": 5.49, "HSE06+rVV10": 5.03, "rev-vdW-DF2": 5.02, "RPBE": 4.65}, "top_over_the_free_atom_eV": {"r²SCAN+rVV10": -5.17, "HSE06+rVV10": -4.83, "rev-vdW-DF2": -4.81, "RPBE": -4.4}, "deepest_minimum_over_the_solid_metal_eV": {"r²SCAN+rVV10": -3.25}, "top_over_the_solid_metal_eV": {"r²SCAN+rVV10": -2.94}, "deepest_minimum_over_an_adatom_on_the_perfect_sheet_eV": {"r²SCAN+rVV10": -4.06, "HSE06+rVV10": -3.81, "rev-vdW-DF2": -4.0, "RPBE": -4.21}, "top_over_an_adatom_on_the_perfect_sheet_eV": {"r²SCAN+rVV10": -3.75, "HSE06+rVV10": -3.61, "rev-vdW-DF2": -3.79, "RPBE": -3.96}}, "agreement": {"barrier_from_above": "The 4 functionals span 0.11 eV (35% of r²SCAN+rVV10's value), and agree on the sign.", "binding_energy": "The 4 functionals span 0.84 eV (15% of r²SCAN+rVV10's value), and agree on the sign.", "top_over_the_free_atom": "The 4 functionals span 0.77 eV (15% of r²SCAN+rVV10's value), and agree on the sign."}, "rates": {"about": "log₁₀ of the passages a second of an atom at the upper landing, by Arrhenius's law with an assumed, and not calculated, attempt frequency of 10¹³ per second. It leaves out getting away on the far side, and the atom's leaving by easier ways.", "at_100_C": {"r²SCAN+rVV10": 8.8, "HSE06+rVV10": 10.3, "rev-vdW-DF2": 10.2, "RPBE": 9.6, "spread_in_decades": 1.5}, "at_400_C": {"r²SCAN+rVV10": 10.7, "HSE06+rVV10": 11.5, "rev-vdW-DF2": 11.4, "RPBE": 11.1, "spread_in_decades": 0.8}}, "landing_from_above": {"height_A": 1.44, "nearest_neighbours_A": {"Se": [3.09, 3.14, 3.16], "Mo": [3.5, 3.51, 3.51, 3.52, 3.52, 3.52]}, "guest_hirshfeld_moment_muB": 0.03, "guest_bader_charge_e": 1.48, "largest_move_of_a_sheet_atom_A": 0.34, "cell_moment_muB": {"r²SCAN+rVV10": 2.0, "HSE06+rVV10": 2.0, "rev-vdW-DF2": 2.0, "RPBE": 2.0}, "highest_filled_and_lowest_empty_level_from_the_upper_vacuum_eV": {"r²SCAN+rVV10": [-5.3, -5.04], "HSE06+rVV10": [-5.59, -5.05]}}, "top_of_the_path": {"height_A": -0.0, "nearest_neighbours_A": {"Mo": [3.25, 3.25, 3.27, 3.27, 3.34, 3.34]}, "guest_hirshfeld_moment_muB": 0.23, "guest_bader_charge_e": 1.43, "largest_move_of_a_sheet_atom_A": 0.31, "cell_moment_muB": {"r²SCAN+rVV10": 4.0, "HSE06+rVV10": 4.0, "rev-vdW-DF2": 4.0, "RPBE": 4.0}, "highest_filled_and_lowest_empty_level_from_the_upper_vacuum_eV": {"r²SCAN+rVV10": [-5.54, -5.25], "HSE06+rVV10": [-5.82, -5.24]}, "energy_of_bending_the_sheet_alone_eV": 0.5}, "path": {"about": "From above to below, in r²SCAN+rVV10, without the finer mesh. Energies count from the landing from above, and the images' include the smearing's entropy.", "steps": [{"minimum_eV": 0.0, "height_A": 1.44, "nearest_neighbours_A": {"Se": [3.09, 3.14, 3.16], "Mo": [3.5, 3.51, 3.51, 3.52, 3.52, 3.52]}}, {"hop": "climbed", "top_eV": 0.31, "images_height_A": [1.44, 1.05, 0.5, -0.0, -0.55, -0.83, -1.43], "images_eV": [0.0, 0.08, 0.26, 0.31, 0.25, 0.17, 0.0], "images_cell_moment_muB": [2.0, 2.0, 4.0, 4.0, 4.0, 2.0, 2.0]}, {"minimum_eV": 0.0, "height_A": -1.44, "nearest_neighbours_A": {"Se": [3.09, 3.14, 3.16], "Mo": [3.5, 3.51, 3.51, 3.52, 3.52, 3.52]}}], "crosses_this_far_from_the_axis_A": 0.1}, "structures": {"about": "Cartesian positions in Å, from r²SCAN+rVV10, of the guest and of 24 of the sheet's atoms about its way.", "cell": [[14.866, 8.583, 0.0], [-14.866, 8.583, 0.0], [0.0, 0.0, 17.0]], "empty": ["Mo 3.23 -0.29 0.00", "Se 4.89 -0.98 1.68", "Se 4.89 -0.98 -1.68", "Se -2.96 1.71 1.56", "Se -2.96 1.71 -1.56", "Mo -1.33 2.95 0.00", "Se -1.60 4.72 1.68", "Se -1.60 4.72 -1.68", "Mo 1.36 2.97 0.00", "Se 2.98 1.72 1.58", "Se 2.98 1.72 -1.58", "Se 1.60 4.74 1.69", "Se 1.60 4.74 -1.69", "Mo -1.89 -2.66 0.00", "Se 0.00 -3.44 1.58", "Se 0.00 -3.44 -1.58", "Mo 1.86 -2.65 0.00", "Se 3.29 -3.75 1.69", "Se 3.29 -3.75 -1.68", "Se -3.30 -3.76 1.69", "Se -3.30 -3.76 -1.69", "Se -4.89 -0.98 1.68", "Se -4.89 -0.98 -1.68", "Mo -3.22 -0.32 0.00"], "landing_from_above": ["Ca -0.01 -0.02 1.43", "Mo 3.18 -0.38 -0.02", "Se 4.90 -1.01 1.67", "Se 4.91 -1.02 -1.69", "Se -2.73 1.57 1.64", "Se -2.93 1.67 -1.61", "Mo -1.26 2.92 -0.03", "Se -1.57 4.72 1.65", "Se -1.57 4.75 -1.70", "Mo 1.25 2.91 -0.03", "Se 2.70 1.55 1.65", "Se 2.89 1.65 -1.61", "Se 1.57 4.72 1.65", "Se 1.57 4.75 -1.70", "Mo -1.95 -2.54 -0.03", "Se 0.00 -3.10 1.63", "Se 0.00 -3.31 -1.59", "Mo 1.96 -2.54 -0.02", "Se 3.32 -3.73 1.68", "Se 3.34 -3.74 -1.70", "Se -3.32 -3.72 1.66", "Se -3.34 -3.74 -1.71", "Se -4.89 -1.01 1.66", "Se -4.91 -1.03 -1.71", "Mo -3.19 -0.37 -0.03"], "top_of_the_path": ["Ca 0.09 -0.05 0.00", "Mo 3.31 -0.47 0.00", "Se 4.97 -1.06 1.72", "Se 4.97 -1.06 -1.72", "Se -2.82 1.63 1.61", "Se -2.82 1.63 -1.61", "Mo -1.28 3.00 0.00", "Se -1.57 4.79 1.69", "Se -1.57 4.79 -1.69", "Mo 1.20 3.03 0.00", "Se 2.73 1.54 1.58", "Se 2.73 1.54 -1.58", "Se 1.55 4.78 1.71", "Se 1.55 4.78 -1.71", "Mo -2.02 -2.55 0.00", "Se 0.03 -3.13 1.58", "Se 0.03 -3.13 -1.58", "Mo 2.07 -2.63 0.00", "Se 3.40 -3.77 1.72", "Se 3.40 -3.77 -1.72", "Se -3.36 -3.73 1.71", "Se -3.36 -3.73 -1.71", "Se -4.93 -1.04 1.69", "Se -4.93 -1.04 -1.69", "Mo -3.24 -0.39 0.00"]}, "run_times": ["relaxation with r²SCAN+rVV10 in our DFT code (3 atoms): 7 s on 8 vCPUs (AMD EPYC).", "starting structures, relaxed by the learned potential PET-MAD-S 1.6 (74 atoms): 54 s on 4 vCPUs (AMD EPYC).", "r²SCAN+rVV10 relaxations in our DFT code, with searches for lower electronic states, 22 runs (74 to 75 atoms): 1,083 to 3,044 s each on 16 vCPUs (AMD EPYC, AMD EPYC 9755).", "a search for resting places and paths, by the learned potential PET-MAD-S 1.6 (75 atoms): 442 s on 8 vCPUs (Intel Xeon).", "r²SCAN+rVV10 climbing elastic band in our DFT code, with a search for lower electronic states at its top, 3 runs (75 atoms): 2,763 to 6,171 s each on 16 vCPUs (AMD EPYC, AMD EPYC 9755, Intel Xeon).", "single points in our DFT code, with searches for lower electronic states, by r²SCAN+rVV10, rev-vdW-DF2, RPBE, 4 runs (1 to 75 atoms): 50 to 4,107 s each on 16 vCPUs (AMD EPYC, Intel Xeon).", "HSE06+rVV10 single point in our DFT code, started from r²SCAN+rVV10's, with searches for lower electronic states, 4 runs (1 to 75 atoms): 21 to 294 s each on one H100.", "single points in our DFT code, with searches for lower electronic states, by r²SCAN+rVV10 (74 atoms): 1,085 s on 16 vCPUs (AMD EPYC 9755).", "r²SCAN+rVV10 relaxation of the solid metal in our DFT code (1 atoms): 23 s on 8 vCPUs (AMD EPYC)."]}